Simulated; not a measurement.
{"formula": "Zr2GaSn", "space_group": "P2_1/m", "property": "Mössbauer parameters", "of": {"nucleus": "119Sn"}, "method": {"name": "r²SCAN", "program": "dft", "known_error": "In our tests its isomer shifts missed 27 measured ones by 0.12 mm/s on average, and its splittings were typically a quarter off, and too large for tin(II)."}, "notes": ["The parameters are for atoms at rest. Velocities are for the γ ray of 23.87 keV. The splitting has the sign of eQVzz, for the excited level's tabulated quadrupole moment Q of −132 mb (Stone, IAEA, INDC(NDS)-0833, 2021).", "The isomer shift is against CaSnO₃ or SnO₂, from the density at the nucleus by a straight line that is fitted to the measured shifts of 27 sites. How well it ranks similar crystals hasn't been tested.", "Spin–orbit coupling is left out, which can move the gradients at and beside Sn. In our tests it moved some heavy elements' by next to nothing, and Bi's in Bi₂Se₃ by over half."], "values": {"sites": {"Sn": {"isomer_shift_mm_per_s": 1.7, "quadrupole_splitting_mm_per_s": 0.57, "Vzz_1e21_V_per_m2": -6.73, "asymmetry": 0.38, "Vzz_axis": "at 88° to its shortest bond (to Ga)"}}}, "structure": {"cell": {"a": 5.652, "b": 3.998, "c": 7.95, "beta": 110.14}, "sites": [["Zr", "2e", 0.1928, 0.25, 0.4213], ["Zr", "2e", 0.7301, 0.25, 0.937], ["Ga", "2e", 0.1155, 0.25, 0.7961], ["Sn", "2e", 0.6149, 0.25, 0.2911]], "relaxed_in": "r²SCAN", "starting_structure": "a calculated one from the Alexandria database"}, "ground_state": {"method": "r²SCAN", "program": "dft", "energy_above_hull_meV_per_atom": 57, "magnetic_order": "none"}, "notes_on_the_results": {"notes": ["By Löwdin's projections, Sn's valence shell holds 1.24 s and 3.00 p electrons, of which the p orbital along the axis of Vzz holds 1.06 electrons, and the two across it 0.97 each on average. These counts move charge from anions to cations, so they compare only between sites with like neighbours, and to about 0.03 electron. In our tests an imbalance of under 0.2 electron followed the gradient poorly. In a few test crystals an s electron was worth about +3.6 mm/s of shift, and a p electron −0.4."]}, "run_times": {"this_property": ["r²SCAN single point with electric field gradients, 2 runs (8 atoms): 15 s (1,080 k-points) and 40 s (2,376 k-points) on 16 vCPUs.", "r²SCAN single point (8 atoms, 540 k-points): 12 s on 16 vCPUs (AMD EPYC).", "Together these used 18 vCPU-minutes."]}}